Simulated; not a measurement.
{"formula": "Sr3InN", "space_group": "C2/m", "property": "Bader charges", "method": {"name": "r²SCAN+rVV10, with Bader's analysis of the density", "program": "our DFT code", "known_error": "In our tests on over 100 crystals, our DFT code's and VASP's mean charges of an element differed by 0.01 e in the median, and by about 0.3 e at most, in perchlorates, where our DFT code's match a calculation with all the electrons."}, "notes": ["A Bader charge is not an oxidation state: in a salt it's usually smaller, and in an alloy it also counts how the atoms share the space.", "Our own script averages the atoms' charges, and gives any maximum of the density on a bond between two like atoms of a non-metal or metalloid to those atoms.", "Electrons between the atoms, as in an electride, count as an atom's unless the density has a maximum there."], "caution": "The crystal's structure or ground state is in some doubt; see the notes after the results.", "structure": {"cell": {"a": 14.612, "b": 7.006, "c": 7.129, "beta": 115.15}, "sites": [["Sr", "4i", 0.1681, 0, 0.0343], ["Sr", "8j", 0.132, 0.2617, 0.4698], ["In", "4i", 0.4218, 0, 0.0705], ["N", "4i", 0.2243, 0, 0.3966]], "relaxed_in": "r²SCAN+rVV10", "starting_structure": "a calculated one from the Alexandria database"}, "values": {"mean_charges_e": {"Sr": 1.25, "In": -1.63, "N": -1.99}, "mean_basin_volumes_Å3": {"Sr": 25.4, "In": 61.7, "N": 23.7}, "electrons_outside_the_atoms_per_formula_unit": 0.13}, "ground_state": {"method": "r²SCAN+rVV10", "program": "our DFT code", "energy_above_hull_meV_per_atom": 115, "magnetic_order": "none"}, "notes_on_the_results": {"notes": ["The density has maxima away from the nuclei, whose 0.13 electrons per formula unit belong to no atom.", "The basins leave out 2% of the cell, where the density is under 0.001 electrons per bohr³ or belongs to no atom.", "The remaining notes are on the crystal's structure and ground state.", "No moments are counted, by the atomic spheres and the net moment, but the run that gives the ground state's energy is spin-polarised, which the real crystal may not be. Its spin density's absolute value adds up to 0.09 μB per atom. Other results here may be for a state without spin."]}, "run_times": {"this_property": ["Our DFT code, r²SCAN+rVV10 single point with Bader charges (10 atoms, 288 k-points, spin-polarised): 4.3 min on 16 vCPUs (Intel Xeon)."]}}